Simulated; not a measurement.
{"series": "Knocking Cl, kicked with any ligands of its own, off bare Si(100), with buckled dimers (p(2×2)), along the normal, after a modification (2 in the cell, or 1.7 per nm²)", "what_changes": "the modifier, and with it the site", "about": "These values are gathered from the members' own records, and the series may have further members that aren't given here. A pair of members is compared in the methods that have both. The methods disagree on it if two put it in opposite orders, each by more than any stated margin, and it's otherwise too close to tell if one is within that margin. Signs are counted likewise. A percentage is null where the mean size is within the margin. Agreement between methods doesn't show that they're right.", "quantities": [{"quantity": "the least kick that takes it off, in eV", "methods_and_checks": ["Molecular dynamics in r²SCAN in VASP, on few k-points, with each threshold found to within 3%. Where surfaces are compared, each has one site, chosen for its few bonds to the host, and beside a foreign atom if any is. It needn't be the easiest site. A group's atoms all get the same velocity, and the threshold for a recoil of just one of them could be quite different. A sample was searched again in other functionals. Three thresholds in r²SCAN were checked against electron-beam damage. A threshold's largest part is the energy to free an atom, which was checked by 24 elements' cohesive energies, without zero-point or spin–orbit terms. In r²SCAN those are a mean of 0.36 eV (6%) off, and the differences between elements 0.51 eV (25%), of which 94% have the right sign. The three thresholds meet the marks that were set beforehand, but those differences miss theirs, of 20%, so a comparison between elemental solids is rough."], "members": [{"member": "added Cl: Cl from atom 72, with 1 bond to Si", "r²SCAN": 5.02}, {"member": "added HCl: Cl from atom 72, with 1 bond to Si", "r²SCAN": 4.94}]}, {"quantity": "the frozen removal energy, in eV", "methods_and_checks": ["In VASP, on few k-points. The energy to take the kicked atoms far away with every atom frozen, theirs and the slab's, as single points on the r²SCAN structure. The slab and the free atoms are each neutral, and each the lowest that a few starting spins led to. The other methods start from r²SCAN's electronic states, and only rVV10 has long-range dispersion. Nothing relaxes, so it's more than a desorption energy. It can't be measured."], "members": [{"member": "added Cl: Cl from atom 72, with 1 bond to Si", "r²SCAN": 4.09, "r²SCAN+rVV10": 4.18, "PBEsol": 4.35, "RPBE": 3.86, "HSE06": 4.12}, {"member": "added HCl: Cl from atom 72, with 1 bond to Si", "r²SCAN": 4.11, "r²SCAN+rVV10": 4.21, "PBEsol": 4.38, "RPBE": 3.88, "HSE06": 4.13}], "agreement": {"margin": 0.1, "all methods": {"on_each_member's_sign": {"agree": 2, "disagree": 0}, "on_each_pair's_order": {"agree": 0, "disagree": 0, "too_close_to_tell": 1}}, "r²SCAN+rVV10 against r²SCAN": {"on_each_member's_sign": {"agree": 2, "disagree": 0}, "on_each_pair's_order": {"agree": 0, "disagree": 0, "too_close_to_tell": 1}, "mean_difference": 0.095, "mean_absolute_difference_as_percent_of_the_mean_size": 2.3, "mean_absolute_difference_in_changes_between_members_as_percent_of_their_mean_size": null}, "PBEsol against r²SCAN": {"on_each_member's_sign": {"agree": 2, "disagree": 0}, "on_each_pair's_order": {"agree": 0, "disagree": 0, "too_close_to_tell": 1}, "mean_difference": 0.265, "mean_absolute_difference_as_percent_of_the_mean_size": 6.5, "mean_absolute_difference_in_changes_between_members_as_percent_of_their_mean_size": null}, "RPBE against r²SCAN": {"on_each_member's_sign": {"agree": 2, "disagree": 0}, "on_each_pair's_order": {"agree": 0, "disagree": 0, "too_close_to_tell": 1}, "mean_difference": -0.23, "mean_absolute_difference_as_percent_of_the_mean_size": 5.6, "mean_absolute_difference_in_changes_between_members_as_percent_of_their_mean_size": null}, "HSE06 against r²SCAN": {"on_each_member's_sign": {"agree": 2, "disagree": 0}, "on_each_pair's_order": {"agree": 0, "disagree": 0, "too_close_to_tell": 1}, "mean_difference": 0.025, "mean_absolute_difference_as_percent_of_the_mean_size": 0.6, "mean_absolute_difference_in_changes_between_members_as_percent_of_their_mean_size": null}}}]}